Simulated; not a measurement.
{"formula": "Y5As4S", "space_group": "Immm", "property": "optical response and colour of a metal", "method": {"name": "r²SCAN", "program": "dft", "known_error": "In our tests on 21 metals, its reflectance near 633 nm missed the measured one by 4 percentage points in the median, but by 19 to 28 in copper, TiN and AuAl₂, and in an earlier test by 38 in VN."}, "notes": ["The spectrum is that of independent particles, without local fields or spin–orbit coupling. The free electrons' damping isn't calculated, but taken as 0.1 eV. The transitions between bands are smeared by 0.1 eV, and their lifetimes, which would smooth peaks and dips, are left out.", "A reflectance is a flat surface's at normal incidence, and the colour is that of its mirror reflection in daylight. They and ε are means over polarisations. The film is free-standing and has that mean ε, and the sunlight is AM1.5G. The sphere is far smaller than the wavelength, and a value for a range is a mean over photon energy.", "The lowest plasmon is taken as the first energy at which ε₁ rises through zero with an ε₂ under 2, or under 5 if that zero is sharp. The strongest peak of energy loss can lie far higher."], "structure": {"cell": {"a": 4.084, "b": 5.764, "c": 20.393}, "sites": [["Y", "2a", 0, 0, 0], ["Y", "4i", 0, 0, 0.2002], ["Y", "4i", 0, 0, 0.3992], ["As", "4j", 0.5, 0, 0.0986], ["As", "4j", 0.5, 0, 0.3015], ["S", "2d", 0.5, 0, 0.5]], "relaxed_in": "r²SCAN", "starting_structure": "a calculated one from the Alexandria database"}, "values": {"unscreened_plasma_energy_of_free_electrons_eV": 3.48, "least_unscreened_plasma_energy_over_polarisations_eV": 3.31, "polarisation_of_plasmon_and_onset": "none, as they are those of the mean ε", "lowest_plasmon_eV": 1.09, "interband_onset_eV": null, "width_of_clear_window_above_plasmon_eV": 0.38, "reflectance_percent": {"450 nm": 34, "550 nm": 33, "633 nm": 31, "650 nm": 31}, "permittivity_at_633_nm": {"ε1": 9.4, "ε2": 5.8}, "interband_ε2": {"0.5 eV": 2.3, "0.75 eV": 0.65, "1 eV": 0.36, "1.25 eV": 0.32, "1.5 eV": 1.2, "2 eV": 5.8, "3 eV": 8.8, "5 eV": 8.7}, "colour_CIELAB": {"L*": 64, "a*": -2, "b*": -2, "C*": 3}, "sunlight_absorbed_by_an_opaque_piece_percent": 64, "daylight_through_a_10_nm_film_percent": 46, "width_of_hyperbolic_range_eV": 0.0, "absorption_of_a_small_sphere_in_water_um2_per_um3": {"400 to 700 nm": 10, "700 to 1350 nm": 10}, "mean_interband_ε2_from_800_to_2500_nm": 0.71}, "ground_state": {"method": "r²SCAN", "program": "dft", "energy_above_hull_meV_per_atom": 5, "magnetic_order": "none"}, "notes_on_the_results": {"notes": ["The free electrons' plasma energy is 3.48 eV (3.5 along a, 3.6 along b and 3.3 along c). With the transitions between bands, the lowest plasmon lies at 1.09 eV, where the mean ε₁ rises through zero and ε₂, with the free electrons' part, is 1.2. By axis, the lowest plasmons are: 1.09 eV along a, 1.08 eV along b and 1.11 eV along c.", "Up to 8 eV, the mean ε₂ of the transitions between bands has a local peak of 9.1 at 4.7 eV. It is already over 1 at 0.3 eV, the lowest energy that is looked at, so no onset is given. But it falls under 1 higher up. Counting only energies below 5 eV, it stays there longest from 0.65 eV, and that stretch ends at 1.48 eV. It stays under 1 from the plasmon up to 1.48 eV, which is a clear window of 0.38 eV.", "Between 0.5 and 5 eV, a small sphere of it in water absorbs with its most prominent peak at 0.97 eV, where its cross-section for each volume is 59 μm² per μm³ and ε is −3.4 + 1.6i for the polarisation that absorbs most. The sphere's plasmon needs ε₁ near −3.5 and a small ε₂.", "From 6.11 eV to 6.68 eV, ε₁ is negative for one polarisation and positive for another. But to count as hyperbolic it has to be larger in size than ε₂ in both, and no such range is 0.05 eV wide. Within that stretch it comes nearest at 6.52 eV, where ε is −0.96 + 7.6i along a, 0.49 + 7.0i along b and −0.45 + 7.5i along c.", "The remaining notes are on the crystal's structure and ground state.", "The crystal lies 5 meV per atom above another structure of this formula, one built by analogy with a form of Y₅P₄S, in space group I4/m."]}, "run_times": {"this_property": ["r²SCAN single point with independent-particle optics (10 atoms, 288 k-points, 144-point k-mesh for the optics, 154 bands, k·p interpolation between the k-points): 85 s on 4 vCPUs (AMD EPYC)."]}}